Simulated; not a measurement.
{"formula": "BaSr5Ga4", "space_group": "C2/m", "property": "relaxed structure and formation energy", "method": {"name": "r²SCAN", "program": "dft", "known_error": "On alloys and other crystals with few anions or none in our tests, it missed measured formation enthalpies by 0.05 eV per atom and volumes by 1.5% on average. Its competing phases and elements may have used any of our builds. Put on one zero, their energies agreed within 0.13 meV per atom in nine of ten, but about one magnetic run in fifty ended in another state."}, "notes": ["A learned potential took the relaxation's first steps, and DFT finished it. No distortion of lower symmetry was looked for, except any that an order of spins or orbitals brings, so the crystal may be unstable against one.", "The hull is built from a list of measured and predicted phases of these elements, in the same method. Most of those were relaxed by a learned potential and then loosely by DFT, which in a few left the potential's cell as it was.", "The states at the Fermi level are averaged over about 0.1 eV.", "A label such as Sr1 counts that element's sites, in the structure's order.", "The formation energy is relative to bcc Ba, fcc Sr (ferromagnetic in r²SCAN, unlike the real metal; the moments lower that metal by about 8 meV per Sr atom) and α-Ga.", "Our list of phases has no other structure of this formula, so none was compared."], "caution": "Some of these results are doubtful; see the notes after them.", "structure": {"cell": {"a": 16.443, "b": 5.413, "c": 8.09, "beta": 92.54}, "sites": [["Ba", "2a", 0, 0, 0], ["Sr", "2c", 0, 0, 0.5], ["Sr", "4i", 0.3319, 0, 0.4914], ["Sr", "4i", 0.3345, 0, 0.9923], ["Ga", "4i", 0.1617, 0, 0.7517], ["Ga", "4i", 0.4893, 0, 0.2676]], "relaxed_in": "r²SCAN", "before_relaxation": {"source": "a calculated one from the Alexandria database", "space_group": "C2/m", "cell": {"a": 16.578, "b": 5.452, "c": 8.111, "beta": 92.13}, "sites": [["Ba", "2a", 0, 0, 0], ["Sr", "2c", 0, 0, 0.5], ["Sr", "4i", 0.3331, 0, 0.4931], ["Sr", "4i", 0.3345, 0, 0.9947], ["Ga", "4i", 0.1621, 0, 0.7509], ["Ga", "4i", 0.4899, 0, 0.2658]]}}, "values": {"formation_energy_eV_per_atom": -0.302, "energy_above_hull_meV_per_atom": 113, "cohesive_energy_eV_per_atom": 2.54, "band_gap_eV": 0.0, "states_at_fermi_level_per_eV_per_atom": 0.7, "unenhanced_sommerfeld_coefficient_mJ_per_K2_per_mol_of_atoms": 1.65, "density_g_per_cm3": 3.94, "volume_Å3_per_atom": 35.97, "magnetic_order": "ferromagnetic", "kind_of_order_is_decided_in_this_method": false, "net_moment_μB_per_formula_unit": 0.67, "dimensions_of_bonding": 3, "is_polar": false, "nearest_neighbours_Å": {"Sr–Ga": 3.22, "Ba–Ga": 3.4}, "neighbours": {"Ba": "6 Ga (2 at 3.40 and 4 at 3.48 Å) and 6 Sr (4 at 3.84 and 2 at 4.05 Å)", "Sr1": "6 Ga (2 at 3.28 and 4 at 3.30 Å), 4 Sr at 3.87 Å and 2 Ba at 4.05 Å", "Sr2": "5 Ga at 3.22 to 3.58 Å and 6 Sr at 3.83 to 4.05 Å", "Sr3": "5 Ga at 3.31 to 3.66 Å, 2 Ba at 3.84 Å and 4 Sr (2 at 3.88, 1 at 4.04 and 1 at 4.05 Å)", "Ga1": "7 Sr at 3.28 to 3.58 Å and 1 Ba at 3.40 Å", "Ga2": "6 Sr at 3.22 to 3.66 Å, 2 Ba at 3.48 Å and 3 Ga (2 at 3.67 and 1 at 3.76 Å)"}, "lowest_mixture_of_other_formulas": [{"formula": "Sr8Ga7", "space_group": "P2_13", "share_of_atoms": 0.857, "formation_energy_eV_per_atom": -0.481, "structure_is_from": "the Materials Project"}, {"formula": "Ba13Sr2", "space_group": "P-1", "share_of_atoms": 0.114, "formation_energy_eV_per_atom": -0.022, "structure_is_from": "Alexandria"}, {"formula": "BaSr17", "space_group": "C2/m", "share_of_atoms": 0.029, "formation_energy_eV_per_atom": -0.006, "structure_is_by_analogy": true}], "energy_above_that_mixture_meV_per_atom": 113}, "notes_on_the_results": {"notes": ["The magnetic order is undecided, since no order with opposed spins was tried. DFT often gives a metal weak moments that the real one lacks, so this one's may not be real."]}, "run_times": {"relaxation_and_ground_state": ["The learned potential PET-MAD, first guess at the structure, which DFT may not use (10 atoms): 13 s on 4 vCPUs (AMD EPYC).", "r²SCAN single point, 2 runs (10 atoms): 16 s (120 k-points, light settings) and 24 s (24 k-points, spin-polarised) on 4 vCPUs (Intel Xeon).", "r²SCAN single point, 2 runs (10 atoms, 120 k-points, spin-polarised, light settings): 16 to 17 s each on 16 vCPUs (Intel Xeon).", "r²SCAN relaxation, 3 runs (10 atoms): from 14 s (240 k-points, 4 steps) to 45 s (120 k-points, spin-polarised, 6 steps) on 16 vCPUs, summing to 88 s.", "r²SCAN single point with band energies (10 atoms, 240 k-points, bands at 164 k-points, spin-polarised): 39 s on 16 vCPUs (AMD EPYC).", "Together these used 46 vCPU-minutes."]}}